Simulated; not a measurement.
{"property": "adsorption energy beyond DFT", "adsorbate": "HF", "adsorbate_name": "hydrogen fluoride", "adsorbate_formula": "HF", "surface": "bare Pt(111)", "series": ["Adsorption of the hydrides of C, N, O and F on bare Pt(111), changing the element", "Adsorption of the hydrogen halides on bare Pt(111), changing the halogen", "Adsorption of fluorinating gases on bare Pt(111), changing the gas", "Adsorption of HF on the close-packed faces of bare metals, changing the metal"], "definition": "The energy of the slab with one adsorbate, less those of the relaxed clean slab and the free adsorbate, so that a negative one means binding. It has no zero-point, thermal or spin–orbit term.", "slab": "The slab was cut from the bulk crystal, with 4 atomic layers. The lowest 2 are held at the bulk's places. Its cell has 64 Pt, and one adsorbate on one side, which is 0.94 per nm².", "structures": "A value beyond DFT is from single points on r²SCAN+rVV10's lattice and structures, and not at its own minimum. The structure with the adsorbate is the lowest found in which it stays whole, from poses that learned potentials proposed. No atom of it is within bonding distance of the surface, and it has no ordinary hydrogen bond.", "methods": {"RPA": "Exact exchange and the RPA's correlation on PBEsol's orbitals, with PAW, cutoffs of 570 eV for the orbitals and 200 eV for the response, and the DFT code's own corrections for that cutoff and for the mesh. It takes the whole slab, without spin, in a cell 22 Å high, with a shifted 2×2 mesh, and the free adsorbate in a box. The slab has Fermi–Dirac smearing of 0.1 eV.", "the functionals": "Plane-wave PAW DFT, with a dipole correction and Gaussian smearing of 0.2 eV, extrapolated to none. r²SCAN+rVV10 relaxed the slabs at a cutoff of 570 eV with a Γ-centred 3×3 mesh. rev-vdW-DF2 and vdW-DF2 each relaxed the lowest structure and its references again, with no search of its own (so a looser form may be lower in it) and with the slab scaled to its own lattice, at 510 eV (570 for vdW-DF2). The free adsorbate is in a box, at Γ with 0.01 eV of smearing. The DFT code's cutoffs are the middle of a smooth edge, and its single points have its search for lower electronic states. The slab's runs have no spin."}, "known_errors": {"beyond DFT": "This sort of face and adsorbate is unchecked against measurements. Against 16 measured energies of NH₃ and small organic molecules on Cu, Ag, Au and Pt, RPA erred by 0.12 eV (18%) on average, and missed our marks for changes between like cases; r²SCAN+rVV10 erred by 0.22 eV (31%) in the same cases. In tests of convergence alone, a finer mesh or a higher response cutoff moved the RPA by 0.01 eV (1%) on average.", "the functionals": "Against 16 measured energies of NH₃ and small organic molecules on Cu, Ag, Au and Pt, r²SCAN+rVV10 failed our check. It missed them by 0.22 eV on average (31% of their mean), always binding too strongly, and changes between like cases by 0.22 eV (42%). The other methods' errors in the energies were 11% in rev-vdW-DF2, 34% in vdW-DF2 and 55% in RPBE (4 cases). None of those adsorbates had F. Against the RPA on its own structures, on Cu, Ru, Mo and TiN, r²SCAN+rVV10 bound molecules more strongly by 0.42 eV on average (44%, in 38 cases), and atoms and radicals by 0.45 eV (12%, in 17). rev-vdW-DF2 did so by 21% and 13%. In 70 random cases, two searches that were at least as thorough as this one differed by over 0.05 eV in five (by up to 1.2 eV, or about 50%), and in a sixth only one of them found a minimum with the molecule whole. So a lower structure is missed in a few per cent or more. In 25 cases, 1.3 to 2 times the area moved the energy by 0.02 eV on average (1%), and 0.19 at most. On ten metallic faces two more held layers moved CO's and O's energies by 0.06 eV on average (2%), and by 0.13 at most."}, "notes": ["The energies here count from the unsheared slab, with the crystal's own stacking."], "adsorption_energy_eV": {"RPA": -0.04, "r²SCAN+rVV10": -0.24, "rev-vdW-DF2": -0.17, "vdW-DF2": -0.16}, "agreement": "All the methods agree on the sign.", "structure": {"about": "In Å, from the slab's nearest atom, with z along the outward normal.", "cell_ang": [[11.102, 0.0, 0.0], [-5.551, 9.615, 0.0], [0.0, 0.0, 24.0]], "adsorbate": ["F 1.97 -0.31 2.85", "H 1.32 -0.45 2.20"], "nearest_atoms_of_the_slab": ["Pt 0.00 0.00 0.00", "Pt 2.79 0.01 -0.01", "Pt 1.39 -2.40 -0.01", "Pt 1.39 2.41 -0.01", "Pt -1.39 -2.40 -0.01", "Pt 4.17 -2.40 -0.01", "Pt -1.38 2.40 -0.01", "Pt 4.17 2.41 -0.01", "Pt 5.56 0.00 -0.01", "Pt 1.39 0.80 -2.29"]}, "run_times": ["the RPA on PBEsol's orbitals, in the DFT code, 2 runs (64 to 66 atoms): 173 to 184 s each on one H200.", "the RPA on PBEsol's orbitals, in the DFT code (2 atoms): 12 s on one H100."]}